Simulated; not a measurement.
{"formula": "Mg30ZnNbO32", "space_group": "P4/mmm", "property": "electric field gradients and quadrupole couplings", "method": {"name": "r²SCAN", "program": "dft", "known_error": "In our tests on 74 crystals, none a known magnet or with a U, 83 quadrupole couplings lay typically 10% from the measured ones, but small ones can be far off, and in four salts with nearly degenerate d orbitals Fe's Mössbauer splittings were mostly 1.6 to 3 times too large."}, "notes": ["The gradients are for atoms at rest. Vzz is the tensor's principal value of largest size. A coupling is the size of eQVzz/h, for the isotope's tabulated quadrupole moment Q (Stone, IAEA, INDC(NDS)-0833, 2021). A site's number counts its element's sites in the structure's order.", "The gradients are those of the magnetic state, whose order, uneven filling of the orbitals or slight distortion can give a site a gradient or an asymmetry that the structure's symmetry forbids. Where it makes a site's atoms differ, the largest is given. An NQR line leaves out the hyperfine field of that order, which would split it.", "The remaining notes are on the crystal's structure and ground state.", "r²SCAN can choose the wrong magnetic order, or give one to a crystal that really has none."], "caution": "Some of these results are doubtful; see the notes after them.", "values": {"sites": {"Mg1": {"Vzz_1e21_V_per_m2": 0.04, "asymmetry": 0.0, "isotope": "25Mg", "quadrupole_coupling_size_MHz": 0.19, "highest_NQR_line_MHz": 0.057}, "Mg2": {"Vzz_1e21_V_per_m2": 0.2, "asymmetry": 0.0, "isotope": "25Mg", "quadrupole_coupling_size_MHz": 0.973, "highest_NQR_line_MHz": 0.292}, "Mg3": {"Vzz_1e21_V_per_m2": -1.29, "asymmetry": 0.08, "isotope": "25Mg", "quadrupole_coupling_size_MHz": 6.2, "highest_NQR_line_MHz": 1.86}, "Mg4": {"Vzz_1e21_V_per_m2": -0.4, "asymmetry": 0.85, "isotope": "25Mg", "quadrupole_coupling_size_MHz": 1.94, "highest_NQR_line_MHz": 0.525}, "Mg5": {"Vzz_1e21_V_per_m2": 0.077, "asymmetry": 0.79, "isotope": "25Mg", "quadrupole_coupling_size_MHz": 0.37, "highest_NQR_line_MHz": 0.101}, "Mg6": {"Vzz_1e21_V_per_m2": 0.176, "asymmetry": 0.33, "isotope": "25Mg", "quadrupole_coupling_size_MHz": 0.849, "highest_NQR_line_MHz": 0.25}, "Mg7": {"Vzz_1e21_V_per_m2": 0.082, "asymmetry": 0.48, "isotope": "25Mg", "quadrupole_coupling_size_MHz": 0.397, "highest_NQR_line_MHz": 0.114}, "Mg8": {"Vzz_1e21_V_per_m2": 0.162, "asymmetry": 0.26, "isotope": "25Mg", "quadrupole_coupling_size_MHz": 0.78, "highest_NQR_line_MHz": 0.231}, "Zn": {"Vzz_1e21_V_per_m2": -4.02, "asymmetry": 0.0, "isotope": "67Zn", "quadrupole_coupling_size_MHz": 11.8, "highest_NQR_line_MHz": 3.55}, "Nb": {"Vzz_1e21_V_per_m2": 0.63, "asymmetry": 0.0, "Vzz_axis": "along c (towards a neighbouring O)", "isotope": "93Nb", "quadrupole_coupling_size_MHz": 4.89, "highest_NQR_line_MHz": 0.814}, "O1": {"Vzz_1e21_V_per_m2": -0.16, "asymmetry": 0.0, "isotope": "17O", "quadrupole_coupling_size_MHz": 0.099, "highest_NQR_line_MHz": 0.03}, "O2": {"Vzz_1e21_V_per_m2": 3.24, "asymmetry": 0.0, "isotope": "17O", "quadrupole_coupling_size_MHz": 2.01, "highest_NQR_line_MHz": 0.602}, "O3": {"Vzz_1e21_V_per_m2": 0.35, "asymmetry": 0.18, "isotope": "17O", "quadrupole_coupling_size_MHz": 0.218, "highest_NQR_line_MHz": 0.065}, "O4": {"Vzz_1e21_V_per_m2": -0.152, "asymmetry": 0.4, "isotope": "17O", "quadrupole_coupling_size_MHz": 0.094, "highest_NQR_line_MHz": 0.027}, "O5": {"Vzz_1e21_V_per_m2": 0.29, "asymmetry": 0.35, "isotope": "17O", "quadrupole_coupling_size_MHz": 0.182, "highest_NQR_line_MHz": 0.053}, "O6": {"Vzz_1e21_V_per_m2": 1.29, "asymmetry": 0.31, "isotope": "17O", "quadrupole_coupling_size_MHz": 0.798, "highest_NQR_line_MHz": 0.235}, "O7": {"Vzz_1e21_V_per_m2": 0.92, "asymmetry": 0.0, "isotope": "17O", "quadrupole_coupling_size_MHz": 0.568, "highest_NQR_line_MHz": 0.17}, "O8": {"Vzz_1e21_V_per_m2": 0.106, "asymmetry": 0.34, "isotope": "17O", "quadrupole_coupling_size_MHz": 0.066, "highest_NQR_line_MHz": 0.019}}}, "structure": {"cell": {"a": 8.454, "c": 8.448}, "sites": [["Mg", "1a", 0, 0, 0], ["Mg", "1b", 0, 0, 0.5], ["Mg", "2e", 0, 0.5, 0.5], ["Mg", "2f", 0, 0.5, 0], ["Mg", "4j", 0.2499, 0.2499, 0], ["Mg", "4k", 0.248, 0.248, 0.5], ["Mg", "8s", 0.2498, 0, 0.2497], ["Mg", "8t", 0.2477, 0.5, 0.2478], ["Zn", "1c", 0.5, 0.5, 0], ["Nb", "1d", 0.5, 0.5, 0.5], ["O", "2g", 0, 0, 0.2497], ["O", "2h", 0.5, 0.5, 0.2385], ["O", "4i", 0, 0.5, 0.2488], ["O", "4l", 0.2492, 0, 0], ["O", "4m", 0.2483, 0, 0.5], ["O", "4n", 0.2448, 0.5, 0], ["O", "4o", 0.2376, 0.5, 0.5], ["O", "8r", 0.2504, 0.2504, 0.25]], "relaxed_in": "r²SCAN", "starting_structure": "a calculated one from the Materials Project"}, "ground_state": {"method": "r²SCAN", "program": "dft", "energy_above_hull_meV_per_atom": 64, "magnetic_order": "ferromagnetic", "kind_of_order_is_decided_in_this_method": false}, "notes_on_the_results": {"notes": ["By Löwdin's projections, Nb's d orbitals hold 4.20 electrons, and dxy + dx²−y² − (dxz + dyz)/2 − dz² is 0.00, with z along the axis of Vzz. These counts move charge from anions to cations, so they compare only between sites with like neighbours, and to about 0.03 electron. A positive imbalance makes Vzz more positive, but uneven p orbitals, which aren't counted, often outweigh it.", "Where the asymmetry is near 1, Vzz's sign and axis say little.", "The remaining notes are on the crystal's structure and ground state.", "The magnetic order is undecided, since the lowest states are too close to rank with confidence. The spins lie 8.4 Å or more apart and hardly couple, so they would be paramagnetic at all but the lowest temperatures.", "The gap depends on the order: in r²SCAN and on the same k-points, another state, with opposed spins and no net moment, has a gap that is 0.08 eV wider.", "Without a U, the gap in r²SCAN of a compound with moments on an open d shell can be several times too narrow."]}, "run_times": {"this_property": ["r²SCAN single point with electric field gradients (64 atoms, 150 k-points, spin-polarised): 2.5 min on 16 vCPUs (Intel Xeon).", "r²SCAN single point (64 atoms, 150 k-points, spin-polarised): 58 s on 16 vCPUs (AMD EPYC).", "Together these used 55 vCPU-minutes."]}}